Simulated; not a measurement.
{"material": "amorphous SiO₂/largely crystalline HfO₂ with an oxide layer of 50% Al and 50% Sn", "family": "dipole layers between amorphous silica and largely crystalline hafnia", "design": {"dopant": "Al", "codopant": "Sn", "share": 50}, "added_cations_1e14_per_cm2": {"Al": 3.63, "Sn": 3.63}, "method": "Learned potentials made this structure. NEP89 quenched the two films, and PET-MAD relaxed them, and then, with every mass set to 25 u, melted the middle of the stack at 5000 K, held it at 3200 K for 4.5 ps, cooled it to 1400 K in 9 ps and then to 100 K, and relaxed it. r²SCAN at 500 eV (PAW, Γ point, dipole correction) then relaxed it for up to 12 steps, towards 0.12 eV/Å. Atoms tagged 0 stayed where the potentials put them, and those tagged 2 moved as one body. The undoped stacks' and crystalline oxides' values were calculated beforehand in the DFT code, with the same PAW files. A threshold shift is the vacuum step of a blank, which is the same stack with a layer of HfO₂, less this stack's.", "check_against_measurements": "This method missed its check: for six elements, differences between mean shifts were 0.32 V off, where 0.25 was allowed and predicting no change gives 0.44. That supports a large change's direction, and not its size. The other quantities are unchecked. Measured with Al alone, in other stacks: +40 mV for each 10¹⁴/cm² (Suarez-Segovia et al., IEEE Electron Device Letters), and +0.12 V for 0.56 nm of its oxide (Zheng et al., IEEE Transactions on Electron Devices, 2022). No measured shift was compared for Sn.", "limits": "There is no silicon channel, gate metal or fixed charge, and the layer was put at the interface by hand. The potentials have no explicit long-range electrostatics. PET-MAD's energies favour large dipoles more than r²SCAN's do, so it probably exaggerates differences between layers. The slab's free faces can set its gap. The melt's height is fixed by an assumed volume for each oxide, which the added thickness mostly repeats.", "note": "This is one small glass. Its step scatters from glass to glass by 0.6 to 1.2 V, depending on the layer, so only the mean of many is a prediction. A state's shares are as the DFT code divides it among the atoms, and another division would give other shares.", "zero_of_the_shifts": "The blank only adds HfO₂ to HfO₂, which should shift nothing, yet its vacuum step lies 0.26 ± 0.05 V from that of the stack with no layer, for an unknown cause. So the zero of these shifts is unsure by about that much, and those from the blank were mostly more negative than the measured ones.", "threshold_shift_of_all_cells_V": {"mean": 0.034, "standard_error": 0.079, "cells": 118, "mean_from_the_stack_with_no_layer": 0.298}, "r2SCAN": {"vacuum_step_hafnia_less_silica_eV": -1.185, "slab_gap_eV": 2.88, "highest_filled_state_shares": {"O": 0.95, "Si": 0.0, "Hf": 0.05, "Sn": 0.0, "Al": 0.0}, "lowest_empty_state_shares": {"O": 0.58, "Si": 0.02, "Hf": 0.05, "Sn": 0.32, "Al": 0.02}, "threshold_shift_V": -0.495, "largest_force_left_eV_per_angstrom": 0.08, "dopants": {"Al": {"effective_coordination_number": 4.21, "oxygen_bond_angstrom": 1.79, "share_of_its_oxygens_on_Si": 0.33, "share_of_its_oxygens_on_Hf": 0.67}, "Sn": {"effective_coordination_number": 4.82, "oxygen_bond_angstrom": 2.022, "share_of_its_oxygens_on_Si": 0.17, "share_of_its_oxygens_on_Hf": 0.78}}, "Si_O_Si_bridges": 43, "oxygens_on_one_Si": 10, "O_O_bonds": 0}, "structure_from_the_learned_potentials": {"cell_angstrom": [10.5, 10.5, 29.0], "elements": "O O Si O O Si O Si Si O O O Si O O O O O O O O O O Si O O O O O Si Si O Si Si O O O O Si O O O O Si Si O Si Si Si O O Si Si O Si O O O Si O O O Si O Si O O Si O O O Si O O Hf O O O Hf O Hf O O O O O O Hf O O Hf O O O O O Hf O Hf O Hf O Hf O Hf Hf O Hf Hf Hf O Hf O O Hf O O Hf O Hf O Hf O O O O O O O O Hf Hf O Hf O O O O Hf O Hf O O O Sn Sn O O O O O Al Al O Al Sn O O O O Sn O O Al O O", "tags": "1011100100000111101111000110011001011110001000101000001011010010000110101212212112111221121111211222112222122221212121221122122111121112222112121111111111111111111111", "positions_angstrom": [[8.667, 10.227, 12.956], [4.267, 9.809, 8.797], [1.586, 1.051, 11.665], [7.51, 6.255, 15.424], [10.467, 1.109, 11.414], [1.011, 0.326, 6.75], [6.202, 9.382, 6.877], [8.985, 0.484, 11.546], [4.406, 6.244, 7.218], [1.91, 1.123, 5.648], [3.037, 5.492, 7.609], [6.726, 3.792, 5.189], [10.164, 8.204, 6.637], [1.161, 6.438, 9.962], [7.448, 8.749, 18.39], [2.483, 8.878, 10.37], [8.696, 3.952, 11.139], [7.624, 4.59, 7.607], [4.445, 9.692, 11.925], [9.205, 8.436, 16.642], [1.903, 10.19, 12.542], [2.429, 0.941, 10.268], [8.337, 10.475, 7.867], [10.288, 6.881, 9.178], [7.386, 8.302, 8.916], [1.908, 4.028, 9.403], [8.921, 9.832, 10.408], [5.408, 3.419, 7.471], [9.9, 5.67, 8.172], [2.907, 9.021, 11.946], [7.973, 8.771, 13.14], [10.489, 1.35, 7.455], [3.357, 1.663, 6.175], [1.672, 5.051, 10.67], [8.288, 2.269, 6.535], [0.531, 4.688, 11.756], [0.851, 0.851, 14.784], [5.323, 0.966, 20.136], [8.173, 8.396, 10.321], [9.252, 4.658, 5.685], [2.946, 2.609, 7.456], [0.332, 9.541, 6.024], [3.008, 5.069, 11.643], [2.288, 4.052, 7.784], [7.985, 3.82, 6.217], [8.599, 2.178, 9.171], [7.827, 2.851, 10.407], [4.647, 9.438, 7.256], [2.759, 10.122, 9.345], [0.233, 6.815, 6.002], [1.908, 10.267, 7.974], [6.268, 4.406, 8.46], [8.918, 1.454, 7.774], [4.84, 5.424, 5.853], [9.634, 4.217, 12.419], [10.433, 8.205, 8.251], [2.76, 7.783, 12.905], [6.506, 3.628, 9.853], [7.622, 9.087, 7.53], [9.199, 7.152, 10.33], [4.16, 0.255, 6.403], [5.475, 5.844, 8.427], [8.898, 6.297, 14.508], [4.175, 7.852, 7.009], [10.364, 5.351, 6.64], [8.543, 8.26, 6.478], [1.026, 4.237, 6.783], [3.997, 4.794, 12.899], [7.346, 8.282, 11.713], [4.233, 2.712, 5.259], [7.741, 1.56, 11.42], [5.255, 3.833, 5.874], [2.385, 6.093, 16.045], [6.621, 0.82, 23.751], [3.039, 4.281, 16.365], [6.624, 4.319, 23.761], [1.37, 0.818, 23.751], [0.537, 4.36, 20.106], [2.666, 9.56, 23.382], [6.64, 6.338, 17.766], [6.724, 2.526, 19.632], [9.391, 2.567, 21.992], [0.2, 0.857, 20.214], [8.799, 5.312, 13.258], [7.74, 0.74, 19.138], [9.063, 7.819, 23.803], [6.669, 6.066, 21.799], [0.778, 1.632, 16.71], [0.005, 2.715, 18.252], [6.666, 9.569, 21.794], [1.324, 6.282, 19.624], [2.607, 0.67, 19.511], [5.233, 3.839, 12.481], [1.607, 8.53, 15.411], [6.67, 2.576, 21.797], [3.73, 3.76, 14.435], [3.419, 7.452, 14.842], [1.418, 6.064, 21.799], [2.668, 2.563, 23.385], [6.622, 7.82, 23.752], [6.174, 9.575, 19.629], [6.56, 3.597, 15.216], [7.918, 9.566, 23.378], [4.138, 9.562, 21.992], [0.004, 0.817, 22.278], [7.918, 2.565, 23.382], [5.345, 7.722, 20.096], [7.918, 6.066, 23.384], [2.667, 6.061, 23.387], [0.003, 7.816, 22.278], [3.811, 7.813, 23.809], [4.016, 0.969, 18.087], [3.816, 4.312, 23.811], [4.397, 6.069, 13.769], [5.252, 7.814, 22.281], [10.456, 5.909, 18.104], [4.14, 6.064, 21.998], [6.868, 8.022, 16.506], [1.37, 7.813, 23.754], [0.007, 4.317, 22.282], [1.348, 3.239, 15.565], [1.189, 9.635, 19.537], [9.063, 0.814, 23.802], [9.39, 9.568, 21.986], [5.816, 1.403, 14.299], [3.811, 0.808, 23.805], [1.42, 2.573, 21.798], [0.29, 10.388, 17.857], [7.82, 3.821, 17.304], [5.02, 7.742, 16.009], [5.104, 5.908, 19.076], [5.257, 4.316, 22.285], [0.252, 7.93, 20.248], [1.394, 2.436, 19.718], [2.601, 2.86, 17.984], [4.143, 2.566, 21.998], [1.416, 9.564, 21.795], [9.066, 4.314, 23.805], [5.252, 0.814, 22.279], [7.111, 10.347, 16.354], [8.743, 10.21, 17.632], [1.374, 4.316, 23.76], [8.214, 3.795, 19.972], [9.391, 6.066, 21.995], [5.269, 10.161, 13.624], [0.47, 7.401, 16.619], [5.736, 2.074, 17.693], [4.818, 9.731, 18.19], [2.645, 0.619, 16.592], [3.122, 5.794, 19.047], [1.598, 7.998, 18.246], [5.382, 3.083, 14.024], [2.13, 10.173, 15.11], [4.87, 4.761, 17.06], [0.948, 2.474, 13.985], [7.169, 1.912, 16.201], [2.016, 2.27, 12.614], [10.198, 6.034, 15.392], [8.998, 7.782, 13.839], [3.74, 9.629, 14.672], [9.355, 4.314, 18.524], [9.128, 1.42, 16.436], [5.436, 4.199, 20.025], [6.624, 4.967, 16.504], [9.908, 3.006, 13.429], [6.686, 8.884, 14.14]]}, "structure_after_r2SCAN": {"cell_angstrom": [10.5, 10.5, 29.0], "elements": "O O Si O O Si O Si Si O O O Si O O O O O O O O O O Si O O O O O Si Si O Si Si O O O O Si O O O O Si Si O Si Si Si O O Si Si O Si O O O Si O O O Si O Si O O Si O O O Si O O Hf O O O Hf O Hf O O O O O O Hf O O Hf O O O O O Hf O Hf O Hf O Hf O Hf Hf O Hf Hf Hf O Hf O O Hf O O Hf O Hf O Hf O O O O O O O O Hf Hf O Hf O O O O Hf O Hf O O O Sn Sn O O O O O Al Al O Al Sn O O O O Sn O O Al O O", "tags": "1011100100000111101111000110011001011110001000101000001011010010000110101212212112111221121111211222112222122221212121221122122111121112222112121111111111111111111111", "positions_angstrom": [[8.588, 10.273, 12.946], [4.267, 9.809, 8.797], [1.556, 1.118, 11.608], [7.351, 6.28, 15.336], [10.435, 1.12, 11.386], [1.011, 0.326, 6.75], [6.202, 9.382, 6.877], [8.946, 0.516, 11.539], [4.406, 6.244, 7.218], [1.91, 1.123, 5.648], [3.037, 5.492, 7.609], [6.726, 3.792, 5.189], [10.164, 8.204, 6.637], [1.179, 6.481, 9.92], [7.195, 8.896, 18.294], [2.443, 8.928, 10.373], [8.675, 4.03, 10.996], [7.624, 4.59, 7.607], [4.416, 9.689, 11.958], [8.951, 8.544, 16.52], [1.916, 10.303, 12.545], [2.423, 0.975, 10.234], [8.337, 10.475, 7.867], [10.288, 6.881, 9.178], [7.386, 8.302, 8.916], [1.892, 4.046, 9.403], [8.892, 9.85, 10.414], [5.408, 3.419, 7.471], [9.9, 5.67, 8.172], [2.864, 9.076, 11.942], [7.879, 8.826, 13.107], [10.489, 1.35, 7.455], [3.357, 1.663, 6.175], [1.644, 5.097, 10.648], [8.288, 2.269, 6.535], [0.469, 4.793, 11.724], [0.631, 0.977, 14.577], [5.013, 1.184, 19.926], [8.164, 8.406, 10.32], [9.252, 4.658, 5.685], [2.946, 2.609, 7.456], [0.332, 9.541, 6.024], [2.947, 5.185, 11.63], [2.288, 4.052, 7.784], [7.985, 3.82, 6.217], [8.599, 2.178, 9.171], [7.804, 2.867, 10.373], [4.647, 9.438, 7.256], [2.76, 10.142, 9.336], [0.233, 6.815, 6.002], [1.908, 10.267, 7.974], [6.268, 4.406, 8.46], [8.918, 1.454, 7.774], [4.84, 5.424, 5.853], [9.538, 4.328, 12.314], [10.433, 8.205, 8.251], [2.608, 7.853, 12.89], [6.459, 3.601, 9.838], [7.622, 9.087, 7.53], [9.204, 7.17, 10.334], [4.16, 0.255, 6.403], [5.475, 5.844, 8.427], [8.725, 6.328, 14.408], [4.175, 7.852, 7.009], [10.364, 5.351, 6.64], [8.543, 8.26, 6.478], [1.026, 4.237, 6.783], [3.925, 4.944, 12.892], [7.288, 8.306, 11.681], [4.233, 2.712, 5.259], [7.724, 1.615, 11.419], [5.255, 3.833, 5.874], [2.156, 6.206, 15.956], [6.283, 1.019, 23.55], [2.813, 4.397, 16.282], [6.286, 4.518, 23.56], [1.032, 1.017, 23.551], [0.211, 4.541, 19.92], [2.327, 9.759, 23.182], [6.496, 6.411, 17.686], [6.429, 2.771, 19.412], [9.053, 2.767, 21.791], [-0.125, 1.046, 19.999], [8.632, 5.392, 13.121], [7.429, 0.964, 18.908], [8.724, 8.019, 23.603], [6.331, 6.265, 21.599], [0.438, 1.74, 16.494], [-0.228, 2.945, 18.003], [6.328, 9.768, 21.593], [1.024, 6.47, 19.45], [2.293, 0.837, 19.372], [5.179, 4.031, 12.435], [1.379, 8.662, 15.274], [6.332, 2.775, 21.597], [3.599, 3.881, 14.33], [3.24, 7.56, 14.832], [1.08, 6.263, 21.599], [2.33, 2.762, 23.184], [6.284, 8.02, 23.552], [5.851, 9.772, 19.439], [6.39, 3.703, 15.13], [7.579, 9.765, 23.177], [3.8, 9.761, 21.791], [-0.334, 1.016, 22.077], [7.58, 2.765, 23.181], [5.011, 7.928, 19.894], [7.58, 6.266, 23.184], [2.328, 6.26, 23.186], [-0.335, 8.015, 22.078], [3.473, 8.013, 23.609], [3.7, 1.141, 17.94], [3.478, 4.511, 23.611], [4.3, 6.217, 13.778], [4.914, 8.013, 22.081], [10.141, 6.093, 17.958], [3.802, 6.263, 21.798], [6.73, 8.064, 16.433], [1.032, 8.012, 23.554], [-0.331, 4.516, 22.081], [1.198, 3.345, 15.417], [0.899, 9.812, 19.369], [8.724, 1.013, 23.602], [9.051, 9.767, 21.785], [5.629, 1.498, 14.214], [3.472, 1.008, 23.604], [1.082, 2.772, 21.598], [0.005, 10.548, 17.68], [7.45, 3.829, 17.357], [4.858, 7.84, 15.984], [4.815, 6.101, 18.891], [4.919, 4.515, 22.085], [-0.078, 8.122, 20.05], [1.103, 2.604, 19.534], [2.413, 3.047, 17.901], [3.805, 2.765, 21.797], [1.078, 9.764, 21.595], [8.728, 4.514, 23.605], [4.914, 1.013, 22.079], [6.847, 10.45, 16.232], [8.464, 10.346, 17.51], [1.035, 4.515, 23.559], [7.913, 4.031, 19.893], [9.052, 6.266, 21.795], [5.16, 10.188, 13.686], [0.226, 7.533, 16.457], [5.379, 2.23, 17.47], [4.516, 9.907, 18.007], [2.337, 0.766, 16.438], [2.824, 5.96, 18.873], [1.329, 8.167, 18.09], [5.241, 3.183, 13.921], [1.913, 10.298, 14.925], [4.644, 4.953, 16.923], [0.836, 2.606, 13.827], [6.883, 1.992, 16.108], [1.942, 2.392, 12.498], [10.025, 6.071, 15.294], [8.892, 7.827, 13.8], [3.58, 9.732, 14.683], [9.072, 4.485, 18.435], [8.851, 1.528, 16.244], [5.114, 4.39, 19.824], [6.399, 5.049, 16.416], [9.777, 3.109, 13.314], [6.595, 8.917, 14.112]]}, "run_times": ["melt and quench of 2 cells with the learned potential PET-MAD, 64 runs (166 atoms): 2,218 to 4,771 s each on 4 vCPUs (AMD EPYC, Intel Xeon).", "r²SCAN relaxation, 128 runs (166 atoms): 93 to 1,556 s each on 16 vCPUs (AMD EPYC, Intel Xeon).", "HSE06 single point, 4 runs (166 atoms): 420 to 564 s each on 16 vCPUs (AMD EPYC)."]}